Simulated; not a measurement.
{"formula": "Mg3Ta2O8", "space_group": "C2/c", "property": "thermal expansion", "method": {"name": "the quasi-harmonic approximation to first order (Grüneisen's relation), by finite displacements in r²SCAN", "program": "The DFT code for the forces and stresses, with our own scripts for the phonons and their sums", "known_error": "In our test of r²SCAN on 31 insulators without moments, mostly simple and all bonded in three dimensions, which left out unsettled results, the mean coefficient near 300 K was typically 9% from the measured one, and nine in ten were within 20%."}, "notes": ["Wavevectors q are in the reciprocal axes of the conventional cell.", "The values leave out spin–orbit coupling.", "The remaining notes are on the crystal's structure and ground state.", "In a wide-gap oxide of Ti, V, Nb, Ta, Mo or W, the gap in r²SCAN is typically 0 to 15% below the measured edge of absorption, by our tests."], "values": {"mean_linear_expansion_at_300_K_1e-6_per_K": null}, "structure": {"cell": {"a": 8.895, "b": 8.407, "c": 9.479, "beta": 115.39}, "sites": [["Mg", "4e", 0, 0.2439, 0.25], ["Mg", "8f", 0.1576, 0.4708, 0.9941], ["Ta", "8f", 0.0821, 0.1421, 0.6271], ["O", "8f", 0.0358, 0.1002, 0.105], ["O", "8f", 0.0579, 0.3624, 0.582], ["O", "8f", 0.1488, 0.1423, 0.8548], ["O", "8f", 0.1966, 0.383, 0.3506]], "relaxed_in": "r²SCAN", "starting_structure": "a guess, made by putting other elements into another crystal's structure, and relaxing or resizing it with learned potentials"}, "ground_state": {"method": "r²SCAN", "program": "dft", "energy_above_hull_meV_per_atom": 57, "magnetic_order": "none"}, "notes_on_the_results": {"notes": ["The expansion isn't settled, since its modes vary too much over the zone: a set of wavevectors and a finer one give mean linear coefficients of 1.5 and 1.3 × 10⁻⁶/K, and differ by up to 4.4 in one direction. Also, its modes vary so much over the zone that these wavevectors don't stand for them, to judge by the learned potentials PET-OMAD and PET-MAD, on structures that the potentials relaxed and DFT didn't. The numbers that follow may be far off, and aren't counted as results. The phonons are frozen waves at one special wavevector, in a supercell of 52 atoms, with the crystal pulled and pushed by up to 0.8%. As a check, another set that samples the zone more coarsely (one special wavevector, in a supercell of 52 atoms) gives a mean coefficient of 1.5 × 10⁻⁶/K and a mean Grüneisen parameter of 0.19, both at 300 K. In one direction the two sets' coefficients differ by up to 4.4 × 10⁻⁶/K. Both sets were chosen from the lattice alone, since none of the learned potentials could guide the choice.", "At 300 K the mean linear coefficient is 1.3 × 10⁻⁶/K: 4.5 along a, −2.8 along b and 0.8 along c. The mean coefficient is −1.4 at 100 K, 0.0 at 200 K, 2.1 at 400 K, 2.5 at 500 K, 3.0 at 700 K, 3.2 at 1000 K and 3.3 at 1300 K, and averages 2.7 from 300 to 1000 K. The modes and the stiffness are kept as at 0 K, so above 300 K a real crystal's coefficient usually rises further than these do.", "At 300 K the coefficient is the mean Grüneisen parameter, 0.17, times the heat capacity, 2.46 J/(K cm³), over three times the bulk modulus, 108.0 GPa by Reuss's bound, all at the volume that zero-point motion gives at 0 K. The first two multiply to the thermal pressure coefficient, by which the pressure rises at fixed volume: 0.41 MPa/K. The full quasi-harmonic approximation, which lets the crystal soften as it swells and here, as a simplification, takes each frequency as a straight line in the strain, gives 1.3 × 10⁻⁶/K, and in insulators tends to overshoot.", "The lowest third of the modes, at 158 cm⁻¹ on average and with 40% of their kinetic energy on O, have a Grüneisen parameter of −0.63, and add −2.0 × 10⁻⁶/K to the mean coefficient. For the middle third (371 cm⁻¹, 57% on O) those are 0.57 and 1.5, and for the highest (640 cm⁻¹, 88% on O) 1.08 and 1.8. In the coarser set of wavevectors the parameters differ from these by up to 0.07, and the frequencies by up to 5%.", "Modes with a negative Grüneisen parameter, which stiffen as the crystal swells, take 2.2 × 10⁻⁶/K from the mean coefficient, which is 64% of what the rest adds. In the coarser set that share is 56%. They lie at 121 cm⁻¹ on average, with 44% of their kinetic energy on Ta.", "In so low a symmetry the expansion's principal directions needn't be the cell's axes. The three principal coefficients are −2.8, 0.8 and 5.8 × 10⁻⁶/K at 300 K. The lowest lies at 90° to a, 0° to b and 90° to c, and the highest at 31° to a, 90° to b and 84° to c. At that rate β changes by −0.16° for each 1000 K.", "Zero-point motion changes the static crystal's volume by +0.61%, and warming to 300 K by a further −0.03%, which makes 12.39 Å³ per atom. That takes the bulk modulus from the static crystal's 107.8 GPa to 107.5. The heat capacity at 300 K is 18.3 J/(K·mol of atoms) at constant volume, and 18.3 at constant pressure.", "The calculated modes' frequencies follow, in cm⁻¹ at the volume of 0 K, with each one's Grüneisen parameter under an even pressure in brackets. At q = (1/2, 1/2, 0): 56 (−3.21), 65 (0.18), 66 (−0.99), 74 (−1.85), 84 (−0.56), 90 (−0.57), 98 (−0.69), 107 (−0.96), 132 (0.15), 141 (−1.42), 144 (−2.34), 147 (−0.52), 158 (0.06), 161 (−1.15), 176 (−0.61), 184 (0.55), 185 (0.09), 195 (−0.39), 202 (−0.53), 207 (−0.16), 222 (−0.22), 230 (−0.35), 234 (0.16), 242 (−0.66), 251 (−0.13), 251 (0.22), 261 (0.15), 262 (0.28), 269 (−0.26), 278 (0.46), 295 (0.65), 300 (0.30), 301 (0.08), 326 (0.42), 334 (0.78), 334 (0.21), 347 (0.48), 361 (0.48), 375 (0.65), 378 (0.53), 378 (0.37), 389 (0.34), 391 (0.77), 406 (0.82), 415 (1.02), 424 (0.62), 433 (0.82), 466 (1.27), 474 (1.22), 478 (0.96), 480 (1.30), 504 (0.84), 508 (1.42), 509 (1.03), 518 (1.30), 518 (1.56), 529 (1.14), 535 (1.54), 540 (1.31), 547 (0.77), 549 (1.65), 562 (1.20), 586 (0.84), 603 (1.16), 618 (0.90), 639 (0.82), 656 (0.98), 661 (1.11), 674 (0.97), 677 (0.90), 678 (1.07), 720 (0.66), 724 (0.89), 794 (0.84), 804 (0.75), 812 (0.72), 831 (0.76), 836 (0.71).", "In DFT the crystal has no imaginary mode at the wavevectors that were calculated for these numbers, at the volume that it has at rest. It is stable throughout the zone in the learned potentials PET-OMAD, PET-MAD and PET-OMat, on structures that the potentials relaxed and DFT didn't. Left out are defects, melting and other changes of phase, and any anharmonicity beyond the modes' shift with strain.", "A separate calculation of its harmonic spectrum, by frozen waves, found no imaginary mode at its own wavevectors."]}, "run_times": {"this_property": ["The learned potential PET-OMAD, relaxation, and quasi-harmonic phonons in supercells (26-atom unit cell): 5.6 min on 16 vCPUs (AMD EPYC).", "The learned potential PET-MAD, relaxation, and quasi-harmonic phonons in supercells (26-atom unit cell): 3.9 min on 16 vCPUs (Intel Xeon).", "The learned potential PET-OMat, relaxation, and quasi-harmonic phonons in supercells (26-atom unit cell): 3.2 min on 16 vCPUs (Intel Xeon).", "r²SCAN single point, 542 runs: from 4 s (26 atoms, 72 k-points) to 69 s (52 atoms, 24 k-points) on 16 vCPUs, summing to 3.2 h.", "Together these used 54 vCPU-hours."]}}